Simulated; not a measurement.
{"formula": "KNbS2", "space_group": "P6_3/mmc", "property": "surface energy and band edges", "of": {"face": "(1 0 -1 0)", "termination": "half a plane of KNb, with S at 1.00 Å beneath it as cut"}, "method": {"name": "r²SCAN on a slab, with HSE06 for the band edges that are marked so", "program": "dft", "known_error": "In our tests on ten faces, ionisation energies were on average 0.4 eV off in HSE06 and 0.8 in r²SCAN, and up to 1.1 and 1.7 too low (MgO), and seven faces' affinities 0.3 and 0.4 eV off on average, and up to 0.9 and 1.2; the surface energy is untested."}, "notes": ["The band edges given are the crystal's own.", "The surface stress is rough: in our test on one face of a metal, it went from 0.8 to 1.9 N/m with the mesh and the thickness.", "The cut leaves half of one plane on each side, and a face that ends in a whole plane can have very different values.", "The slab is bare and stoichiometric. A learned potential (PET-OMat) chose its cut and starting positions, from which r²SCAN relaxed it, with its middle held. A reconstruction may have been missed."], "caution": "Some of these results are doubtful; see the notes after them.", "values": {"surface_energy_J_per_m2": 1.1, "ionisation_energy_eV": 2.58, "electron_affinity_eV": 1.6, "ionisation_energy_hse06_eV": 2.74, "electron_affinity_hse06_eV": 1.46, "work_function_eV": 2.75, "gap_at_face_eV": 0.0, "tensile_surface_stress_averaged_over_directions_N_per_m": 0.4, "outer_atoms_move_out_from_slab_middle_A": {"K": 0.26, "Nb": -0.34}}, "structure": {"cell": {"a": 3.463, "c": 15.542}, "sites": [["K", "2a", 0, 0, 0], ["Nb", "2b", 0, 0, 0.25], ["S", "4f", "1/3", "2/3", 0.1512]], "relaxed_in": "r²SCAN", "starting_structure": "a calculated one from the Materials Project", "slab": {"atoms": 48, "thickness_A": 18.0, "surface_cell": {"a": 3.46, "b": 15.54, "gamma": 90.0}}}, "ground_state": {"method": "r²SCAN", "program": "dft", "energy_above_hull_meV_per_atom": 0, "magnetic_order": "none"}, "notes_on_the_results": {"notes": ["Those differ slightly, which adds to the error of any difference between the runs, and can by itself fail a check.", "The face has states of its own at the Fermi level. Moments or a larger reconstruction could open a gap and lower the energy.", "In the slab's middle the Fermi level lies 0.2 eV under the crystal's gap. In a thick crystal, charge would pass between the face and the inside and bend the bands, so the ionisation energy and the affinity may be too low by about as much.", "HSE06 was run on a mesh that is coarse for a slab with no gap, so its band edges are less sure.", "The cut breaks 11.1 K–S (3.09 Å) and 7.4 Nb–S (2.52 Å) bonds per nm², besides 7.4 Nb–Nb (3.46 Å) contacts, for the two new faces together.", "Another cut of this face gives 0.99 J/m².", "The remaining notes are on the crystal's structure and ground state.", "At its size, the gap in r²SCAN is typically 20 to 40% too narrow, by our tests, and can be under half the real one."]}, "run_times": {"this_property": ["The learned potential PET-OMat, first guess at the structure, which DFT may not use (8 atoms): 8 s on 4 vCPUs (AMD EPYC).", "The learned potential PET-OMat, screening and relaxations of candidate slabs, 3 runs (at most 128 atoms): from 49 s (1 face) to 5.8 min (14 faces) on 16 vCPUs (Intel Xeon), summing to 8.5 min.", "r²SCAN relaxation in a fixed cell, 9 runs (cell with vacuum): from 9 s (16 atoms, 15 k-points, 4 steps) to 56 s (48 atoms, 33 k-points, 5 steps) on 16 vCPUs (AMD EPYC), summing to 4.8 min.", "r²SCAN single point, 2 runs (16 atoms, cell with vacuum): 14 s (15 k-points) and 25 s (45 k-points) on 4 vCPUs (AMD EPYC).", "r²SCAN single point (32 atoms, 45 k-points, cell with vacuum): 28 s on 16 vCPUs (AMD EPYC).", "r²SCAN single point, 5 runs: from 12 s (16 atoms, 135 k-points) to 44 s (8 atoms, 1,408 k-points) on 4 vCPUs (AMD EPYC), summing to 2.5 min.", "r²SCAN single point, 5 runs (cell with vacuum): from 30 s (64 atoms, 10 k-points) to 65 s (48 atoms, 64 k-points) on 16 vCPUs (AMD EPYC), summing to 4.0 min.", "r²SCAN single point with band energies (32 atoms, 45 k-points, bands at 37 k-points, cell with vacuum): 43 s on 16 vCPUs (AMD EPYC).", "HSE06 single point with band energies (8 atoms, 128 k-points, bands at 5 k-points): 21 s on 16 vCPUs (AMD EPYC).", "r²SCAN single point with band energies, 2 runs (8 atoms, bands at 1 k-point): 5 s (72 k-points) and 6 s (128 k-points) on 4 vCPUs (AMD EPYC).", "HSE06 single point (16 atoms, 15 k-points, cell with vacuum): 71 s on 16 vCPUs (AMD EPYC).", "HSE06 single point, 2 runs (32 atoms, 12 k-points, cell with vacuum): 86 s to 2.1 min each on 16 vCPUs (AMD EPYC).", "Together these used 6.5 vCPU-hours.", "These runs were for 4 cuts of its faces together."]}}